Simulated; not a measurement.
{"formula": "C10H17Cl3CuN4O", "space_group": "P-1", "property": "effective masses", "method": {"name": "r²SCAN+rVV10 without spin–orbit coupling or phonons, as the bare bands' conductivity masses, averaged over each edge's carriers at 300 K", "program": "The DFT code and BoltzTraP2 26.3.1"}, "notes": ["A carrier's mass is the harmonic mean over directions.", "The distance to the next band is the least at one k-point, among the states within 0.1 eV of the edge.", "The moments are held in their order, which a real crystal may have lost at 300 K. Another order, even of nearly the same energy, can halve or double a heavy mass.", "Values are capped at 50 mₑ. A heavier mass is only rough, and the interpolation's noise can make it far too light.", "Coordinates of k are in the reciprocal axes of the conventional cell.", "The remaining notes are on the crystal's structure and ground state.", "r²SCAN binds monovalent Cu in halides too weakly against divalent Cu and the metal, by 0.3 to 0.5 eV for each Cu atom in our tests against measurement. So it makes the real CuCl, CuBr and CuI unstable, and halides with less Cu too stable.", "Without a U, the gap in r²SCAN+rVV10 of a compound with moments on an open d shell can be several times too narrow.", "r²SCAN+rVV10 can choose the wrong magnetic order, or give one to a crystal that really has none."], "caution": "Some of these results are doubtful; see the notes after them.", "structure": {"cell": {"a": 8.241, "b": 10.512, "c": 10.617, "alpha": 101.89, "beta": 108.06, "gamma": 110.8}, "sites": [["N", "2i", 0.0523, 0.2475, 0.1956], ["N", "2i", 0.1384, 0.8263, 0.3772], ["N", "2i", 0.2133, 0.307, 0.1771], ["N", "2i", 0.3023, 0.8594, 0.4858], ["H", "2i", 0.0618, 0.3797, 0.937], ["H", "2i", 0.0815, 0.8994, 0.3718], ["H", "2i", 0.1251, 0.5639, 0.6431], ["H", "2i", 0.1415, 0.7357, 0.6382], ["H", "2i", 0.1809, 0.3079, 0.8533], ["H", "2i", 0.1985, 0.4841, 0.8632], ["H", "2i", 0.2749, 0.7232, 0.797], ["H", "2i", 0.2549, 0.2425, 0.1222], ["H", "2i", 0.3728, 0.9554, 0.5766], ["H", "2i", 0.3615, 0.1996, 0.4472], ["H", "2i", 0.3869, 0.9129, 0.2165], ["H", "2i", 0.4024, 0.4386, 0.6921], ["H", "2i", 0.4325, 0.1037, 0.7782], ["H", "2i", 0.4795, 0.6522, 0.2246], ["H", "2i", 0.4864, 0.6334, 0.5544], ["H", "2i", 0.4598, 0.1985, 0.322], ["H", "2i", 0.4779, 0.495, 0.1214], ["Cu", "2i", 0.1161, 0.9624, 0.881], ["C", "2i", 0.0254, 0.3573, 0.2579], ["C", "2i", 0.0693, 0.6915, 0.2863], ["C", "2i", 0.1037, 0.3735, 0.8486], ["C", "2i", 0.1384, 0.6675, 0.7031], ["C", "2i", 0.1739, 0.4903, 0.2789], ["C", "2i", 0.1947, 0.6351, 0.341], ["C", "2i", 0.2923, 0.4531, 0.2259], ["C", "2i", 0.3404, 0.745, 0.467], ["C", "2i", 0.4713, 0.5453, 0.2192], ["C", "2i", 0.4898, 0.2546, 0.4312], ["O", "2i", 0.5031, 0.0937, 0.7214], ["Cl", "2i", 0.0518, 0.9651, 0.6552], ["Cl", "2i", 0.1524, 0.9539, 0.1056], ["Cl", "2i", 0.3867, 0.1755, 0.9769]], "relaxed_in": "r²SCAN+rVV10", "starting_structure": "a measured one from the Crystallography Open Database"}, "values": {"electron_mass_mₑ": "over 50", "electron_masses_by_direction_mₑ": {"along c": 20, "at 2° from the normal to the ac plane": "over 50", "at 19° from a": "over 50"}, "electron_density_of_states_mass_mₑ": 14, "effective_density_of_conduction_states_at_300_K_per_cm3": 1.4e+21, "conduction_bottom_at": "zone-boundary point k = (0.5, 0, 0)", "distance_to_the_next_conduction_band_of_its_spin_eV": 2.58, "hole_mass_mₑ": 23, "hole_masses_by_direction_mₑ": {"at 7° from c": 12, "at 13° from the normal to the ac plane": 35, "at 16° from the normal to the bc plane": "over 50"}, "hole_density_of_states_mass_mₑ": 9.2, "effective_density_of_valence_states_at_300_K_per_cm3": 7e+20, "valence_top_at": "zone-boundary point k = (−0.5, 0.5, 0.5)", "distance_to_the_next_valence_band_of_its_spin_eV": 0.29}, "ground_state": {"method": "r²SCAN+rVV10", "program": "dft", "energy_above_hull_meV_per_atom": 202, "magnetic_order": "antiferromagnetic"}, "notes_on_the_results": {"notes": ["Electrons, whose edge lies at the zone-boundary point k = (0.5, 0, 0): 20.4 mₑ along c, 260 at 2° from the normal to the ac plane and 570 at 19° from a, with a harmonic mean of 55. Their density-of-states mass, with all bands and valleys, is 14.3 mₑ. At the edge's own wavevector, the next band of its spin lies 2.64 eV higher. Among the states within 0.1 eV of the edge, that vertical distance falls to about 2.58 eV.", "Holes, whose edge lies at the zone-boundary point k = (−0.5, 0.5, 0.5): 11.6 mₑ at 7° from c, 35.1 at 13° from the normal to the ac plane and 68 at 16° from the normal to the bc plane, with a harmonic mean of 23.1. Their density-of-states mass, with all bands and valleys, is 9.23 mₑ. At the edge's own wavevector, the next band of its spin lies 0.41 eV lower. Among the states within 0.1 eV of the edge, that vertical distance falls to about 0.29 eV.", "The gap of these bands, 1.44 eV, is well under HSE06's, 3.18, but HSE06 can overstate the gaps of such compounds, so either may be the nearer."], "on_the_method": {"known_error": "We have no test on magnets or on crystals of molecules or on bands as narrow as its electrons' and holes', whose masses depend strongly on the functional, and whose real carriers often hop as small polarons."}}, "run_times": {"this_property": ["r²SCAN+rVV10 single point with band energies, 5 runs (72 atoms, 60 k-points, spin-polarised): from 3.1 min (bands at 1 k-point) to 11 min (bands at 320 k-points) on 16 vCPUs (Intel Xeon), summing to 35 min.", "BoltzTraP2, band interpolation and Boltzmann transport (72 atoms, 10 bands, 144 irreducible k-points): 3 s on 4 vCPUs (AMD EPYC).", "Together these used 9.4 vCPU-hours."]}}